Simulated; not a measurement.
{"formula": "YCrO4", "space_group": "I4_122", "property": "the elastic constants, and the bulk, shear and Young's moduli", "method": {"name": "small strains, starting from the crystal as relaxed in PBE+U (U = 2.8 eV on Cr)", "program": "our DFT code", "run_in": "PBE+U", "as_run": ["Our DFT code strained the relaxed crystal, in PBE+U."], "in_general": "The cell is strained slightly along each independent direction, its atoms are relaxed, and the elastic constants are read from the stresses, in the ground state's own method and magnetic order. The moduli are Hill's means for a dense polycrystal at 0 K. They say how a perfect crystal gives at first, and nothing of when it yields or breaks. Our DFT code, VASP or ABINIT gives the forces and stresses, and our own scripts fit the constants to them. Outside our DFT code they also relax the atoms, and they correct VASP's stress for its cutoff."}, "notes": ["Our DFT code strained the relaxed crystal, in PBE+U."], "structure": {"cell": {"a": 7.181, "c": 6.277}, "sites": [["Y", "4a", 0, 0, 0], ["Cr", "4b", 0, 0, 0.5], ["O", "16g", 0.0049, 0.1827, 0.3256]], "relaxed_in": "PBE+U (U = 2.8 eV on Cr)", "starting_structure": "a measured one from the Crystallography Open Database"}, "values": {"bulk_modulus_in_GPa": 123, "shear_modulus_in_GPa": 45, "Young's_modulus_in_GPa": 121}, "notes_on_the_results": {"notes": ["Elastic constants in GPa (atoms relaxed under strains of about 1%, x along a and y in the plane of a and b): C₁₁ = 194, C₁₂ = 60.6, C₁₃ = 83.5, C₃₃ = 289, C₄₄ = 46.9, C₆₆ = 17.0.", "A polycrystal, by Hill's mean: bulk modulus 123 GPa, shear modulus 45.5 GPa, Young's modulus 121 GPa, Poisson's ratio 0.34."]}, "run_times": {"this_calculation": ["Our DFT code, PBE+U relaxation in a fixed cell for the elastic constants, 5 runs (12 atoms, 12×12×12 k-mesh, spin-polarised): from 51 s (1 step) to 12 min (9 steps) on 16 vCPUs, summing to 39 min."]}}